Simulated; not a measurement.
{"formula": "Y10RhAl3", "space_group": "P6_3/mmc", "property": "Raman spectrum", "method": {"name": "harmonic modes at Γ, from force constants by perturbation theory in r²SCAN", "program": "The DFT code, with our own scripts for the modes and their symmetries", "known_error": "In our tests on 8 metals, half of 23 measured Raman lines were met within 2.1%, but three were 13 to 15% off."}, "notes": ["The lines' areas aren't calculated.", "The k-points can move a metal's low modes far: in our tests a denser mesh raised one by half in one metal, and made a large imaginary one real in another."], "caution": "Some of these results are doubtful; see the notes after them.", "structure": {"cell": {"a": 9.647, "c": 9.589}, "sites": [["Y", "2a", 0, 0, 0], ["Y", "6h", 0.542, 0.084, 0.25], ["Y", "12k", 0.2072, 0.4144, 0.0599], ["Rh", "2c", "1/3", "2/3", 0.25], ["Al", "6h", 0.8867, 0.7734, 0.25]], "relaxed_in": "r²SCAN", "starting_structure": "a calculated one from the Materials Cloud three-dimensional crystals database, as copied in the data set Massive Atomic Diversity"}, "values": {"lines_allowed_by_symmetry": 17, "strongest_line_cm-1": null, "strongest_line_percent_of_area": null, "strongest_line_efficiency_1e-9_per_cm_per_sr": null, "total_efficiency_1e-9_per_cm_per_sr": null, "lines": [{"frequency_cm-1": 68, "symmetry": "E2g", "kinetic_energy_and_motion": "Rh 64%, Y 32%"}, {"frequency_cm-1": 77, "symmetry": "E1g", "kinetic_energy_and_motion": "Y 100%"}, {"frequency_cm-1": 84, "symmetry": "E2g", "kinetic_energy_and_motion": "Y 95%"}, {"frequency_cm-1": 85, "symmetry": "E1g", "kinetic_energy_and_motion": "Y 100%"}, {"frequency_cm-1": 90, "symmetry": "E2g", "kinetic_energy_and_motion": "Y 96%"}, {"frequency_cm-1": 117, "symmetry": "A1g", "kinetic_energy_and_motion": "Y 100%"}, {"frequency_cm-1": 120, "symmetry": "E1g", "kinetic_energy_and_motion": "Y 100%"}, {"frequency_cm-1": 133, "symmetry": "E2g", "kinetic_energy_and_motion": "Y 67%, Rh 23%"}, {"frequency_cm-1": 135, "symmetry": "E2g", "kinetic_energy_and_motion": "Y 80%"}, {"frequency_cm-1": 145, "symmetry": "A1g", "kinetic_energy_and_motion": "Y 100%"}, {"frequency_cm-1": 151, "symmetry": "E2g", "kinetic_energy_and_motion": "Y 61%, Al 39%"}, {"frequency_cm-1": 156, "symmetry": "E1g", "kinetic_energy_and_motion": "Y 100%"}, {"frequency_cm-1": 160, "symmetry": "E2g", "kinetic_energy_and_motion": "Y 65%, Al 30%"}, {"frequency_cm-1": 184, "symmetry": "A1g", "kinetic_energy_and_motion": "Y 100%"}, {"frequency_cm-1": 202, "symmetry": "A1g", "kinetic_energy_and_motion": "Al 100%"}, {"frequency_cm-1": 210, "symmetry": "E2g", "kinetic_energy_and_motion": "Al 96%"}, {"frequency_cm-1": 218, "symmetry": "E1g", "kinetic_energy_and_motion": "Al 100%"}], "optical_modes_by_where_symmetry_allows_them": {"Raman": "4A1g + 5E1g + 8E2g", "infrared": "5A2u + 8E1u", "neither Raman nor infrared": "A1u + 3A2g + 5B1g + 3B1u + B2g + 5B2u + 6E2u"}}, "ground_state": {"method": "r²SCAN", "program": "dft", "energy_above_hull_meV_per_atom": 2, "magnetic_order": "none"}, "notes_on_the_results": {"notes": ["In r²SCAN the crystal has no gap, so any laser would be in resonance.", "A separate calculation of its harmonic spectrum, by frozen waves, found no imaginary mode at its own wavevectors."]}, "run_times": {"this_property": ["r²SCAN DFPT Γ-point phonons with their ground state (28 atoms, 150 k-points): 97 min on 16 vCPUs (AMD EPYC)."]}}